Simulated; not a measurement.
{"fragment": "CCO", "formula": "C2O", "face": "Rh(100)", "about": "Part of a network of reactions for the thermal atomic layer deposition of Rh on itself. The slab was cut from the crystal at rev-vdW-DF2's lattice (a = 3.811 Å), and is 7.6 Å thick, with its lowest 60% of atoms held. In rev-vdW-DF2 its surface energy is 14% above that of the lowest face that was tried, (111). In rev-vdW-DF2's tests of this slab with Cl, CO and an adatom, a finer k-mesh than the energies' moved an energy of adsorption by up to 0.01 eV (0.6%), a wider cell (where the site was the same) by 0.007 eV (0.4%), and more held layers by 0.02 eV (1.1%), where the percentages are of those energies' mean size.", "method": "Plane-wave PAW DFT. rev-vdW-DF2 made the structures and vibrations, from starts that learned potentials proposed, and r²SCAN+rVV10, optB88-vdW and RPBE are single points on those structures. optB88-vdW is close kin to rev-vdW-DF2, so their agreement shows little, and RPBE has no dispersion, so it binds large fragments too weakly. A star marks what is adsorbed. Each fragment is alone in its cell on a clean face, where a film that grows is crowded and rough. Energies are electronic, with no zero-point energy unless they say so. The slab is Rh80, with its lowest 48 atoms held, in a cell of 1.16 nm² by 25 Å, with a dipole correction. Its k-mesh is 2×2 shifted for structures and 3×3 for energies, which are extrapolated from a Gaussian smearing of 0.2 eV. Each energy had a search for lower electronic states. rev-vdW-DF2's also tested for a magnet, and the other methods have spin only where it found one. Free molecules and solids were relaxed in rev-vdW-DF2 too, in cells and meshes of their own, and each method has one cutoff for them and the slab. Atoms count as bonded within 1.22 times the sum of their covalent radii plus 0.1 Å, and hollows of different stacking aren't told apart. Wavenumbers are with the slab held still, so by the reduced mass the stretch of a bond to one of its atoms is too low, by up to about half where that atom is much the lighter.", "search": "The learned potential PET-MAD relaxed 112 starts, which were made by docking it at random sites. It then tried 64 changes to the lowest. Another learned potential relaxed 144 more starts. DFT relaxed 3 of the proposed structures.", "known_errors": ["Against 9 binding energies of H, O and small molecules on Ru, Rh and Ir, derived from measurements, the mean absolute error was 0.33 eV (29% of the mean size) in rev-vdW-DF2, 0.49 (43%) in r²SCAN+rVV10, 0.33 (29%) in optB88-vdW and 0.29 (25%) in RPBE. In rev-vdW-DF2, all of them were too strong. RPBE's error is mostly that of NH₃ and two alkanes, which it binds too weakly or not at all. In rev-vdW-DF2, 7 differences between them of over 0.2 eV (0.61 on average) were 25% off, and 100% had the right sign. So rev-vdW-DF2 missed our pass mark (0.2 eV and 25%, with differences under 50% off and 85% right in sign). Trends between faces are barely tested. No measured case had a halogen, a precursor or a large ligand, or was on Mo or a compound.", "No measured case had B, Si, P, a bare cluster or a C–C scission, and the error in an energy of formation grows with each atom.", "A random 75 early fragments were searched again, about three times as hard and from another seed. In rev-vdW-DF2 that found a state over 0.1 eV lower (3% of a mean formation energy) in 6 of them, by at most 0.8 eV. The larger ones among them had had about 50 to 65 starts on PET-MAD, where later ones have 112."], "first_starts_that_became_something_else_on_PET-MAD": {"CO* + C*": 3}, "formation_energy_eV": {"reaction": "2 CH4(g) + H2O(g) → CCO* + 5 H2(g)", "rev-vdW-DF2": 2.35, "r²SCAN+rVV10": 2.63, "optB88-vdW": 2.35, "RPBE": 3.06, "range": "0.71 eV, 27% of their mean size (0.28 eV without RPBE)", "signs": "agree"}, "in_rev-vdW-DF2": {"bonded": "C to 4 Rh", "bonds_to_the_slab_Å": {"C1–Rh(s)": [2.13, 2.13, 2.13, 2.13]}, "own_bonds_Å": {"C1–C2": 1.35, "C2–O3": 1.16}, "bader_charge_e": -0.4, "bader_charges_e": {"C1": -0.24, "C2": 0.89, "O3": -1.04}, "work_function_eV": {"clean": 5.37, "with_it": 5.42}, "d_band_centre_of_the_bonded_atoms_when_clean_eV": -1.69, "largest_move_of_a_slab_atom_Å": 0.05, "wavenumbers_cm-1": "37 38 235 347 347 541 541 1121 2059", "poses_and_their_eV_above_it_on_the_structures_mesh": [["C to 4 Rh", 0.0], ["C to 4 Rh; C to 1 Rh", 0.04]], "structure_Å": "C1 0.00 0.00 0.99; C2 0.00 -0.01 2.34; O3 0.00 -0.02 3.50; Rh(s) 1.35 1.35 0.05; Rh(s) 1.35 -1.35 0.05; Rh(s) -1.35 1.35 0.05; Rh(s) -1.35 -1.35 0.05"}, "run_times": ["a search for a fragment's poses with the learned potential PET-MAD (83 atoms): 995 s on 16 vCPUs (Intel Xeon).", "relaxations with a learned potential, and not DFT (83 atoms): 40 s on one shared H100.", "rev-vdW-DF2 relaxation of a slab, 4 runs (80 to 83 atoms): 67 to 258 s each on 16 vCPUs (AMD EPYC, Intel Xeon).", "rev-vdW-DF2 single point on a slab, with a search for lower electronic states, 4 runs (80 to 83 atoms): 36 to 769 s each on 16 vCPUs (AMD EPYC).", "r²SCAN+rVV10 single point on a slab, with a search for lower electronic states, 2 runs (80 to 83 atoms): 157 to 324 s each on 16 vCPUs (AMD EPYC).", "optB88-vdW single point on a slab, with a search for lower electronic states, 2 runs (80 to 83 atoms): 129 to 133 s each on 16 vCPUs (Intel Xeon).", "RPBE single point on a slab, with a search for lower electronic states, 2 runs (80 to 83 atoms): 153 to 248 s each on 16 vCPUs (Intel Xeon).", "rev-vdW-DF2 force constants of an adsorbate by finite differences in the DFT code (83 atoms): 1,066 s on 16 vCPUs (Intel Xeon)."]}